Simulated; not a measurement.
{"formula": "Tm2Ge2O7", "space_group": "P4_12_12", "property": "phonon spectrum", "method": {"name": "harmonic phonons by finite displacements in r²SCAN", "program": "Our DFT code for the forces and phonopy 4.13 for the interpolation, with our own scripts for the force constants and sums", "known_error": "In our tests of r²SCAN on insulators without moments, the highest optical frequency at Γ, without any longitudinal shift, was typically 1.3% from the measured one (91 crystals) and the entropy at 298 K 1.2% (62), with nine in ten within about 6 and 4%, but one soft polar mode was 30% too low."}, "notes": ["The force constants are from frozen waves at 6 distinct wavevectors, on a superlattice that is at least 13 Å across.", "The LO–TO splitting is from Born charges and ε∞ found by perturbation theory in our DFT code with r²SCAN.", "The optical frequencies at Γ are without the shift of the longitudinal modes.", "The sums over the modes are given whether or not the crystal survives to each temperature, and leave out anharmonicity and thermal expansion.", "The sums also lack the part of the 4f electrons that are held in the core.", "An instability between the calculated wavevectors could be missed, as could a weak one to a uniform strain.", "The Debye temperature is that of a Debye spectrum with the same mean frequency, and can lie far from the usual one, which rests on the sound waves.", "The dispersion's lines are in the reciprocal axes of the conventional cell, and run from Γ up to the wave that doubles the primitive cell. A point with * is interpolated, which is least sure for the lowest branches, and can make a real mode imaginary. At ζ = 0 the longitudinal modes have their shift for that direction. Only the lowest and the highest modes are listed, and … stands for the rest.", "Our tests of these vibrations against measurement had no crystal with a partly filled 4f shell in the core.", "The remaining notes are on the crystal's structure and ground state.", "A real form can lie above another if it is made at high pressure or temperature. DFT can also misrank two forms, as r²SCAN puts rutile above anatase, and hcp Co above bcc.", "Tm is calculated as trivalent, with its 4f electrons held in the core, so their moment and levels are left out. Its PAW file is pslibrary's, regenerated with an added f projector that was set by agreement with VASP.", "Tm's empty 4f level may really lie below the conduction band, and narrow the gap.", "The gap in r²SCAN is usually too narrow, unless a real 4f level lies inside it."], "structure": {"cell": {"a": 6.727, "c": 12.25}, "sites": [["Tm", "8b", 0.1271, 0.3555, 0.1144], ["Ge", "8b", 0.1009, 0.1502, 0.632], ["O", "4a", 0.8041, 0.8041, 0], ["O", "8b", 0.0356, 0.0783, 0.8714], ["O", "8b", 0.0651, 0.6623, 0.1793], ["O", "8b", 0.1432, 0.321, 0.2938]], "relaxed_in": "r²SCAN", "starting_structure": "a calculated one from the Materials Project"}, "values": {"has_imaginary_modes": false, "highest_frequency_cm-1": 910, "optical_frequencies_at_gamma_cm-1": [59, 61, 68, 68, 81, 81, 94, 97, 97, 104, 106, 106, 113, 113, 118, 118, 119, 119, 132, 136, 136, 141, 141, 145, 150, 150, 156, 157, 166, 167, 170, 170, 173, 180, 190, 190, 191, 201, 203, 205, 207, 207, 221, 228, 235, 235, 235, 235, 242, 249, 249, 254, 254, 257, 261, 266, 268, 268, 278, 278, 283, 283, 290, 295, 299, 313, 318, 318, 333, 351, 351, 354, 362, 372, 383, 384, 389, 396, 396, 407, 407, 429, 430, 430, 441, 443, 452, 455, 459, 459, 466, 484, 484, 487, 487, 490, 514, 526, 535, 535, 540, 675, 684, 684, 684, 710, 710, 713, 713, 751, 768, 776, 776, 789, 797, 803, 803, 813, 813, 829, 834, 838, 850, 853, 853, 881, 887, 900, 900], "highest_longitudinal_frequency_at_gamma_cm-1": 910, "frequencies_at_zone_boundary_cm-1": {"Z": [35, 35, 35, 35, 78, 78, 82, 82, 85, 85, 94, 94, 96, 96, 107, 107, 110, 110, 122, 122, 125, 125, 132, 132, 140, 140, 146, 146, 156, 156, 166, 166, 167, 167, 174, 174, 184, 184, 191, 191, 203, 203, 213, 213, 224, 224, 234, 234, 238, 238, 245, 245, 245, 245, 255, 255, 258, 258, 259, 259, 272, 272, 284, 284, 292, 292, 294, 294, 314, 314, 327, 327, 353, 353, 358, 358, 380, 380, 394, 394, 400, 400, 413, 413, 430, 430, 438, 438, 453, 453, 459, 459, 461, 461, 479, 479, 509, 509, 511, 511, 533, 533, 538, 538, 678, 678, 686, 686, 708, 708, 726, 726, 759, 759, 785, 785, 798, 798, 804, 804, 820, 820, 825, 825, 846, 846, 853, 853, 892, 892, 908, 908], "X": [60, 60, 62, 62, 76, 76, 85, 85, 102, 102, 105, 105, 108, 108, 113, 113, 118, 118, 129, 129, 137, 137, 140, 140, 141, 141, 154, 154, 159, 159, 163, 163, 165, 165, 170, 170, 182, 182, 195, 195, 201, 201, 204, 204, 214, 214, 219, 219, 230, 230, 239, 239, 250, 250, 252, 252, 255, 255, 267, 267, 276, 276, 280, 280, 295, 295, 312, 312, 327, 327, 336, 336, 341, 341, 350, 350, 380, 380, 383, 383, 402, 402, 414, 414, 429, 429, 435, 435, 439, 439, 456, 456, 467, 467, 477, 477, 479, 479, 502, 502, 542, 542, 548, 548, 681, 681, 707, 707, 713, 713, 736, 736, 765, 765, 777, 777, 796, 796, 808, 808, 813, 813, 829, 829, 840, 840, 873, 873, 886, 886, 898, 898], "R": [61, 61, 76, 76, 85, 85, 85, 85, 90, 90, 97, 97, 107, 107, 115, 115, 123, 123, 130, 130, 133, 133, 139, 139, 147, 147, 149, 149, 155, 155, 162, 162, 163, 163, 174, 174, 182, 182, 196, 196, 197, 197, 214, 214, 216, 216, 220, 220, 236, 236, 236, 236, 245, 245, 249, 249, 258, 258, 260, 260, 274, 274, 279, 279, 302, 302, 310, 310, 330, 330, 331, 331, 339, 339, 351, 351, 381, 381, 388, 388, 405, 405, 406, 406, 432, 432, 435, 435, 447, 447, 447, 447, 467, 467, 476, 476, 485, 485, 500, 500, 543, 543, 547, 547, 680, 680, 707, 707, 714, 714, 737, 737, 766, 766, 771, 771, 800, 800, 808, 808, 815, 815, 824, 824, 843, 843, 867, 867, 890, 890, 898, 898], "M": [73, 73, 76, 76, 98, 98, 104, 104, 106, 106, 109, 109, 113, 113, 124, 124, 130, 130, 132, 132, 135, 135, 138, 138, 144, 144, 147, 147, 160, 160, 163, 163, 169, 169, 182, 182, 184, 184, 191, 191, 198, 198, 207, 207, 211, 211, 225, 225, 226, 226, 234, 234, 237, 237, 258, 258, 263, 263, 269, 269, 278, 278, 283, 283, 292, 292, 316, 316, 324, 324, 325, 325, 344, 344, 354, 354, 383, 383, 393, 393, 397, 397, 407, 407, 426, 426, 435, 435, 445, 445, 449, 449, 454, 454, 461, 461, 485, 485, 512, 512, 535, 535, 555, 555, 699, 699, 700, 700, 722, 722, 741, 741, 761, 761, 772, 772, 806, 806, 808, 808, 823, 823, 824, 824, 843, 843, 860, 860, 886, 886, 895, 895], "A": [86, 86, 86, 86, 93, 93, 93, 93, 106, 106, 106, 106, 118, 118, 118, 118, 132, 132, 132, 132, 136, 136, 136, 136, 146, 146, 146, 146, 161, 161, 161, 161, 172, 172, 172, 172, 190, 190, 190, 190, 205, 205, 205, 205, 222, 222, 222, 222, 228, 228, 228, 228, 244, 244, 244, 244, 263, 263, 263, 263, 282, 282, 282, 282, 304, 304, 304, 304, 329, 329, 329, 329, 346, 346, 346, 346, 390, 390, 390, 390, 401, 401, 401, 401, 431, 431, 431, 431, 450, 450, 450, 450, 456, 456, 456, 456, 495, 495, 495, 495, 548, 548, 548, 548, 700, 700, 700, 700, 730, 730, 730, 730, 765, 765, 765, 765, 810, 810, 810, 810, 821, 821, 821, 821, 853, 853, 853, 853, 891, 891, 891, 891]}, "dispersion_cm-1": {"(ζ, 0, 0)": {"ζ = 0": [0, 0, 0, 59, 61, 68, 68, 81, 82, 94, 97, 97, 104, 106, 106, 113, 114, 117, 118, 119, 119, "…", 881, 885, 887, 900, 902], "ζ = 1/4*": [31, 36, 66, 69, 74, 75, 76, 86, 89, 94, 100, 102, 104, 106, 108, "…", 882, 883, 887, 899, 900], "ζ = 1/2": [60, 60, 62, 62, 76, 76, 85, 85, 102, 102, 105, 105, 108, 108, 113, 113, 119, 119, 129, 129, 137, 137, 140, 140, 141, 141, 154, 154, 159, 159, "…", 829, 829, 840, 840, 873, 873, 886, 886, 898, 898]}, "(ζ, ζ, 0)": {"ζ = 0": [0, 0, 0, 59, 61, 68, 68, 81, 82, 94, 97, 97, 104, 106, 106, 113, 114, 117, 118, 119, 119, "…", 881, 885, 887, 900, 902], "ζ = 1/4*": [43, 59, 73, 75, 83, 88, 89, 91, 97, 97, 102, 102, 107, 108, 110, "…", 876, 884, 887, 897, 898], "ζ = 1/2": [73, 73, 76, 76, 98, 98, 104, 104, 106, 106, 109, 109, 113, 113, 124, 124, 130, 130, 132, 132, 135, 135, 138, 138, 144, 144, 147, 147, 160, 160, "…", 824, 824, 843, 843, 860, 860, 886, 886, 895, 895]}, "(0, 0, ζ)": {"ζ = 0": [0, 0, 0, 59, 61, 68, 68, 81, 81, 94, 97, 97, 104, 106, 106, 113, 113, 117, 118, 119, 121, 134, "…", 850, 853, 853, 887, 900, 900, 910], "ζ = 1/4*": [18, 18, 43, 50, 51, 75, 75, 81, 82, 94, 95, 95, 101, 107, 108, 111, "…", 854, 889, 896, 904, 910], "ζ = 1/2": [35, 35, 35, 35, 78, 78, 82, 82, 85, 85, 93, 93, 96, 96, 107, 107, 110, 110, 122, 122, 125, 125, 132, 132, 140, 140, 146, 146, 156, 156, "…", 825, 825, 846, 846, 853, 853, 892, 892, 908, 908]}}, "density_of_states": {"bin_width_cm-1": 50, "percent_of_modes": [1, 7, 13, 10, 10, 9, 6, 5, 7, 6, 4, 1, 0, 2, 4, 4, 7, 4, 0]}, "mean_frequency_cm-1": 377, "mean_frequency_by_element_cm-1": {"Tm": 141, "Ge": 305, "O": 465}, "debye_temperature_of_the_mean_frequency_K": 724, "widest_gap_cm-1": 120, "branch_groups": [{"branches": 104, "range_cm-1": [0, 555], "kinetic_energy_percent": {"O": 57, "Tm": 23, "Ge": 20}}, {"branches": 8, "range_cm-1": [675, 745], "kinetic_energy_percent": {"O": 88, "Ge": 12}}, {"branches": 20, "range_cm-1": [751, 910], "kinetic_energy_percent": {"O": 90}}], "zero_point_energy_meV_per_atom": 70.1, "vibrational_free_energy_meV_per_atom": {"50 K": 70, "100 K": 68, "200 K": 59, "298 K": 42, "600 K": -46, "1000 K": -216}, "vibrational_entropy_J_per_K_mol_atoms": {"50 K": 1.4, "100 K": 5.2, "200 K": 13.3, "298 K": 20.0, "600 K": 34.7, "1000 K": 46.7}, "isochoric_heat_capacity_J_per_K_mol_atoms": {"50 K": 3.2, "100 K": 8.4, "200 K": 15.0, "298 K": 18.6, "600 K": 22.8, "1000 K": 24.1}, "isochoric_specific_heat_at_298_K_J_per_g_K": 0.343, "mean_on_site_force_constant_N_per_m": {"Tm": 254, "Ge": 584, "O": 260}, "rms_displacement_along_one_axis_at_298_K_Å": {"Tm": 0.063, "Ge": 0.063, "O": 0.087}, "rms_displacement_along_one_axis_at_0_K_Å": {"Tm": 0.029, "Ge": 0.034, "O": 0.057}, "rms_displacement_by_axis_at_298_K_Å": {"Tm": {"c": 0.063, "perpendicular to c": 0.063}, "Ge": {"c": 0.068, "perpendicular to c": 0.06}, "O": {"c": 0.086, "perpendicular to c": 0.088}}}, "measured": ["Measured: heat capacity 235.1 J/(mol K), or 21.37 J/(K·mol of atoms) (polycrystal, 298 K, DSC at 350-1000 K).", "Measured: heat capacity 235.1 J/(mol K) (polycrystal, 298 K, DSC at 350-1000 K)."], "ground_state": {"method": "r²SCAN", "program": "our DFT code", "energy_above_hull_meV_per_atom": 19, "magnetic_order_without_4f_moments": "none"}, "notes_on_the_results": {"notes": ["The zone's boundary is listed only where a wave doubles the cell. The softest mode there has 59% of its kinetic energy on Tm, 24% on Ge and 18% on O, and moves the atoms mostly perpendicular to c.", "The remaining notes are on the crystal's structure and ground state.", "The crystal lies 19 meV per atom above another structure of this formula, one built by analogy with a form of Ho₂Ge₂O₇, in space group Fd-3m."]}, "run_times": {"this_property": ["Our DFT code, r²SCAN single point (44 atoms, 32 k-points): 45 s on 4 vCPUs (AMD EPYC).", "Our DFT code, r²SCAN single point, 152 runs: from 17 s (44 atoms, 32 k-points) to 76 s (88 atoms, 16 k-points) on 16 vCPUs, summing to 98 min.", "Our DFT code, r²SCAN DFPT permittivity and Born charges with their ground state (44 atoms, 16 k-points, 72-point k-mesh for the field's response in a reduced basis): 11 min on 16 vCPUs (Intel Xeon).", "phonopy, phonon spectrum and thermal properties from given force constants (44 atoms): 9 s on 4 vCPUs (AMD EPYC).", "phonopy, phonon density of states from given force constants (44 atoms): 4 s on 4 vCPUs (AMD EPYC).", "phonopy, phonon dispersion from given force constants (44 atoms): 3 s on 4 vCPUs (AMD EPYC).", "Together these used 29 vCPU-hours."]}}